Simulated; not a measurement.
{"formula": "K4OBr2", "space_group": "I4/mmm", "property": "lattice thermal conductivity", "of": {"temperature_K": 600}, "method": {"name": "the phonons' Boltzmann equation with three-phonon, four-phonon and isotope scattering, and wave-like tunnelling between branches, on forces from r²SCAN+rVV10", "program": "The DFT code, phono3py 4.13 and FourPhonon 1.3, with our own scripts for the force constants", "known_error": "In our tests near 300 K, some in PBEsol, crystals that were too anharmonic for this method or had imaginary modes came out at 0.3 to 4 times the measured value."}, "notes": ["An element's sites are numbered in the order in which the structure lists them.", "Wavevectors q are in the reciprocal axes of the conventional cell.", "The remaining notes are on the crystal's structure and ground state.", "The gap in r²SCAN+rVV10 is typically 20 to 30% too narrow, by our tests."], "caution": "Some of these results are doubtful; see the notes after them.", "structure": {"cell": {"a": 5.092, "c": 16.386}, "sites": [["K", "4c", 0, 0.5, 0], ["K", "4e", 0, 0, 0.1551], ["O", "2a", 0, 0, 0], ["Br", "4e", 0, 0, 0.356]], "relaxed_in": "r²SCAN+rVV10", "starting_structure": "a measured one from the Crystallography Open Database"}, "values": {"conductivity_W_per_m_K": null}, "ground_state": {"method": "r²SCAN+rVV10", "program": "dft", "energy_above_hull_meV_per_atom": 2, "magnetic_order": "none"}, "notes_on_the_results": {"notes": ["The conductivity isn't settled, since in displacements as large as thermal motion's at 600 K the cubic forces are 42.7% of the harmonic ones, and we trust force constants of the lattice at rest only up to 30%. The fitted force constants give no imaginary phonon.", "Its phonons' widths are on average 51.9% of their frequencies, counting none as over 100%, where we trust this perturbation theory only up to 8%. Without four-phonon scattering, whose calculated rates are unsure once they are so high, the mean width would be 15.5%. The solution itself came to 0.32 W/(m K), as a mean over directions. That and the figures below may be far off, and count as no values. In our tests, crystals that were too anharmonic mostly came out at 0.4 to 0.9 times their measured conductivities, but CuI at 4 times. The force constants were fitted to the forces in 98 randomly displaced supercells, with Born charges found by perturbation theory with r²SCAN.", "By direction, the solution came to 0.34 W/(m K) in the plane of a and b, and 0.27 along c.", "The heat capacity is 1.35 MJ/(m³ K). In displacements as large as classical thermal motion's, the cubic forces are 43% of the harmonic ones. The strongest bonds set that figure, which says little of a loosely held atom. Over all the modes, most of which carry little heat, the phonons' widths are on average 51.9% of their frequencies, and would be 15.5% without four-phonon scattering. Four-phonon collisions make 44% of the scattering of those that carry the heat.", "Half of the heat is carried by phonons below 135 cm⁻¹, and nine tenths below 211, in a spectrum that reaches 354 and whose widest gap runs from 238 to 286. Half is carried by free paths of over 1.1 nm, in modes that hold 2.7% of the heat capacity. Half is carried by phonons that are faster than 2.3 km/s, and half by those that live longer than 0.43 ps. These medians follow whichever modes still carry the heat, so more scattering can raise them.", "By frequency, in steps of 50 cm⁻¹ from zero, the shares of the heat are 41, 5, 14, 25, 9, 1 and 5%. By branch, counted from the lowest at each wavevector, the first 6 carry 13, 16, 13, 0, 0 and 0%, and the other 15 together 57%.", "These are the 8 modes with the largest shares of the heat on this mesh of 1,690 wavevectors, each with its number of equivalent wavevectors, its frequency, speed and lifetime, and their joint share: branch 3 at q = (1/13, 0, 1/5), ×8, 22 cm⁻¹, 3.3 km/s, 3.1 ps, 2.9%; branch 3 at q = (1/13, 0, 0), ×4, 20 cm⁻¹, 3.6 km/s, 3.6 ps, 2.6%; branch 3 at q = (0, 0, 1/5), ×2, 16 cm⁻¹, 4.0 km/s, 7.0 ps, 2.3%; branch 2 at q = (0, 0, 1/5), ×2, 6 cm⁻¹, 1.4 km/s, 59 ps, 2.3%; branch 1 at q = (0, 0, 1/5), ×2, 6 cm⁻¹, 1.4 km/s, 59 ps, 2.3%; branch 2 at q = (1/13, 0, 1/5), ×8, 16 cm⁻¹, 2.6 km/s, 3.8 ps, 2.2%; branch 1 at q = (1/13, 0, 0), ×4, 8 cm⁻¹, 1.5 km/s, 13 ps, 1.6%; branch 2 at q = (1/13, 1/13, 1/5), ×8, 19 cm⁻¹, 2.3 km/s, 3.5 ps, 1.5%. The modes nearest Γ also stand for the longer waves that the mesh misses, so their shares, and those of the lowest frequencies, depend on the mesh. The four-phonon rates are sampled at random, so the lifetime and share of a mode that is scattered mostly that way can be far off.", "It would be 60% higher without four-phonon scattering, the same with one isotope of each element, and 1% lower by relaxation times, which treat every collision as resisting the flow. Tunnelling between modes gives 47% of it, or 0.15 W/(m K), which is left out of the shares of the heat above. Our own correction for the longest sound waves, which phono3py's mesh samples poorly, gives 4% of the conductivity. In grains of 100 nm, whose walls scatter every phonon, it is 0.31 W/(m K), or 97% as much. That includes 0.15 W/(m K) of tunnelling, which was calculated again with the walls' scattering added to the modes' widths. Of the heat in those grains, tunnelling aside, half is carried below 136 cm⁻¹ and nine tenths below 211, and the lowest three branches carry 39%. With tunnelling, the conductivity within such a grain is 0.33 W/(m K) along a, 0.33 along b and 0.25 along c. Tunnelling isn't calculated again for the mean values without four-phonon scattering and with one isotope of each element, but is held at 0.15 W/(m K).", "By the fitted force constants, the lowest optical mode at Γ is 53 cm⁻¹, moving the atoms mostly perpendicular to c, with 92% of its kinetic energy on Br; and the lowest mode of the waves that double the cell, at the zone-boundary point q = (0, 0, 1), is 20 cm⁻¹, moving the atoms mostly perpendicular to c, with 51% of its kinetic energy on Br and 44% on K (27% on K1 and 17% on K2). Under 40 cm⁻¹ the fit can be off by tens of cm⁻¹, and can hide a weak instability. A mode can be low because its atoms are heavy, so these shares needn't show which atom is held most loosely.", "At 600 K its phonons are strongly damped. Heat then also shifts their frequencies, which is left out, and can change the value by a third or more.", "A separate calculation of its harmonic spectrum, by frozen waves, found no imaginary mode at its own wavevectors."]}, "run_times": {"this_property": ["Drawing of randomly displaced supercells: 1 s on 4 vCPUs (Intel Xeon).", "r²SCAN+rVV10 single point, 86 runs: from 6 s (28 atoms, 8 k-points) to 16 s (35 atoms, 12 k-points) on 16 vCPUs, summing to 14 min.", "r²SCAN+rVV10 single point, 16 runs (21 atoms, 12 k-points): 12 to 20 s each on 4 vCPUs (AMD EPYC), summing to 4.1 min.", "r²SCAN DFPT permittivity and Born charges with their ground state (7 atoms, 100 k-points, further k-points of its own for the field's response): 13 s on 16 vCPUs (AMD EPYC).", "phono3py and FourPhonon, phonon Boltzmann transport with three-phonon scattering and randomly sampled four-phonon processes, after a fit of force constants to given forces (7 atoms, 1,690 three-phonon q-points): 5.7 min on 16 vCPUs (AMD EPYC).", "Together these used 5.5 vCPU-hours."]}}